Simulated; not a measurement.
{"formula": "Er3Pt", "space_group": "Pnma", "property": "orbital make-up of the electronic states", "method": {"name": "r²SCAN, with Löwdin's projections of the states", "program": "our DFT code", "known_error": "In our tests on 61 crystals, our DFT code and VASP agreed within 0.05 eV on a centre and 1 point on a share nine times in ten, but another choice of orbitals often changes a share by 10 to 60% of itself, and typically moves a centre by 0.1 eV, or by 0.3 for an early metal's d and 0.7 for a metal's p."}, "notes": ["Our DFT code projects the states on free atoms' orbitals, made orthogonal by Löwdin's method, and our own script averages over energy, so counts and shares are approximate.", "A shell's centre is the mean energy of the middle 80% of its filled states, over all its element's atoms, and its marks are the means around their 10% and 90% points. Its count includes its share of the bonds, so a formally empty shell has one too.", "Energies are from the Fermi level, and states are counted down to −12 eV, or −17 for Er 5d. A shell may have gaps between its marks, so its centre is a mean and needn't be a level. Weight in a distant band can pull a mark far out, and the centre too.", "Densities of states are of both spins, and are converged to about 5%, except beside narrow peaks and in dips. Those at the Fermi level are averaged over about 0.1 eV, so beside a steep edge they take in its tail.", "The rest of the states lies in shells that aren't named, such as most elements' outer s, or in no orbital, as between the atoms. Most metals' empty p shells aren't projected on, so their neighbours' counts and shares take in part of that weight.", "The d shell of Er is wide enough to take in part of the neighbours' states, so its weight in the filled states and at the Fermi level can be too high.", "These states are calculated without spin–orbit coupling, which would split Pt 5d.", "The remaining notes are on the crystal's structure and ground state.", "Er is calculated as trivalent, with its 4f electrons held in the core, so their moment and levels are left out. Its PAW file is pslibrary's, regenerated with an added f projector that was set by agreement with VASP.", "The ground state's values with spin–orbit coupling are our DFT code's without it, plus the changes that VASP finds in r²SCAN, since our DFT code can't add it with our PAW files that hold 4f electrons in the core."], "caution": "The crystal's structure or ground state is in some doubt; see the notes after the results.", "structure": {"cell": {"a": 6.964, "b": 9.492, "c": 6.385}, "sites": [["Er", "4c", 0.0266, 0.25, 0.1316], ["Er", "8d", 0.176, 0.0618, 0.6808], ["Pt", "4c", 0.3856, 0.25, 0.95]], "relaxed_in": "r²SCAN", "starting_structure": "a calculated one from the Materials Project"}, "values": {"filled_shells": {"Er 5d": {"electrons_per_atom": 2.0, "centre_eV": -1.75, "lower_mark_eV": -4.3, "upper_mark_eV": -0.2}, "Pt 5d": {"electrons_per_atom": 8.9, "centre_eV": -3.97, "lower_mark_eV": -4.4, "upper_mark_eV": -3.4}}, "states_at_the_fermi_level_per_eV_per_atom": 0.92, "mean_states_per_eV_per_atom_in_ranges_from_the_fermi_level": {"−1.5 to 0 eV": 0.71, "−0.3 to 0 eV": 0.99, "0 to 0.3 eV": 0.85, "0 to 1.5 eV": 1.03}, "shares_at_the_fermi_level_percent": {"Er 5d": 79, "Pt 5d": 4, "the rest": 18}, "states_at_the_fermi_level_per_eV_per_atom_of_its_element": {"Er 5d": 0.96, "Pt 5d": 0.14}}, "ground_state": {"method": "r²SCAN", "program": "our DFT code", "energy_above_hull_meV_per_atom": 6, "magnetic_order_without_4f_moments": "ferromagnetic", "kind_of_order_is_decided_in_this_method": false}, "notes_on_the_results": {"notes": ["Within 1.5 eV of the Fermi level the density of states, per eV and atom and averaged over about 0.1 eV, is highest (1.53) at +1.40 eV. Within 1.5 eV of the Fermi level it is lowest (0.28) at the lower end of that range.", "The remaining notes are on the crystal's structure and ground state.", "The magnetic order is undecided, since the lowest states are too close to rank with confidence. DFT often gives a metal weak moments, outside its 4f shells, that the real one lacks, so this one's may not be real.", "Its lanthanide's own metal may have a lower magnetic order or stacking than we have counted, which could raise the energy above the hull slightly."]}, "run_times": {"this_property": ["Our DFT code, r²SCAN single point with density of states (16 atoms, 120 k-points, 770-point k-mesh for the density of states, spin-polarised): 1.9 min on 16 vCPUs (AMD EPYC)."]}}